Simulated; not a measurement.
{"formula": "HfCoB4", "space_group": "Pbam", "property": "electric field gradients and quadrupole couplings", "method": {"name": "r²SCAN", "program": "dft", "known_error": "In our tests on 74 crystals, 83 quadrupole couplings of various elements lay typically 10% from the measured ones, and within 25% four times in five, though small ones can be far off."}, "notes": ["The gradients are for atoms at rest. Vzz is the tensor's principal value of largest size. A coupling is the size of eQVzz/h, for the isotope's tabulated quadrupole moment Q (Stone, IAEA, INDC(NDS)-0833, 2021). A site's number counts its element's sites in the structure's order.", "Spin–orbit coupling is left out, which can move the gradients at and beside Hf. In our tests it moved some heavy elements' by next to nothing, and Bi's in Bi₂Se₃ by over half.", "The remaining notes are on the crystal's structure and ground state.", "r²SCAN puts the magnetic metals Cr, Fe and Co too low in energy beside many of their compounds, so one that has been made can seem unstable, most of all where that element is among its competing phases."], "caution": "Some of these results are doubtful; see the notes after them.", "values": {"sites": {"Hf": {"Vzz_1e21_V_per_m2": 3.96, "asymmetry": 0.51, "isotope": "177Hf", "quadrupole_coupling_size_MHz": 323, "highest_NQR_line_MHz": 67.3}, "Co": {"Vzz_1e21_V_per_m2": 3.53, "asymmetry": 0.86, "isotope": "59Co", "quadrupole_coupling_size_MHz": 35.8, "highest_NQR_line_MHz": 7.06}, "B1": {"Vzz_1e21_V_per_m2": 0.61, "asymmetry": 0.91, "Vzz_axis": "along c", "isotope": "11B", "quadrupole_coupling_size_MHz": 0.6, "highest_NQR_line_MHz": 0.338}, "B2": {"Vzz_1e21_V_per_m2": 0.92, "asymmetry": 0.23, "Vzz_axis": "along c", "isotope": "11B", "quadrupole_coupling_size_MHz": 0.908, "highest_NQR_line_MHz": 0.458}, "B3": {"Vzz_1e21_V_per_m2": 0.74, "asymmetry": 0.79, "Vzz_axis": "along c", "isotope": "11B", "quadrupole_coupling_size_MHz": 0.729, "highest_NQR_line_MHz": 0.401}, "B4": {"Vzz_1e21_V_per_m2": 0.55, "asymmetry": 0.88, "Vzz_axis": "along c", "isotope": "11B", "quadrupole_coupling_size_MHz": 0.543, "highest_NQR_line_MHz": 0.304}}}, "structure": {"cell": {"a": 5.747, "b": 11.158, "c": 3.201}, "sites": [["Hf", "4g", 0.1287, 0.151, 0], ["Co", "4g", 0.1375, 0.4105, 0], ["B", "4h", 0.0227, 0.6934, 0.5], ["B", "4h", 0.1142, 0.5475, 0.5], ["B", "4h", 0.1329, 0.9671, 0.5], ["B", "4h", 0.2101, 0.8129, 0.5]], "relaxed_in": "r²SCAN", "starting_structure": "a calculated one from the Open Quantum Materials Database"}, "ground_state": {"method": "r²SCAN", "program": "dft", "energy_above_hull_meV_per_atom": 20, "magnetic_order": "none"}, "notes_on_the_results": {"notes": ["By Löwdin's projections, B1's p orbital along the axis of Vzz holds 0.90 electrons, and the two across it 0.88 each on average; B2's p orbital along the axis of Vzz holds 0.89 electrons, and the two across it 0.89 each on average; B3's p orbital along the axis of Vzz holds 0.89 electrons, and the two across it 0.89 each on average. These counts move charge from anions to cations, so they compare only between sites with like neighbours, and to about 0.03 electron. In our tests an imbalance of under 0.2 electron followed the gradient poorly.", "At Hf and Co, a coarser mesh of k-points may change the gradient by up to a quarter, or by 0.04 × 10²¹ V/m² where it is small.", "Where the asymmetry is near 1, Vzz's sign and axis say little."]}, "run_times": {"this_property": ["r²SCAN single point with electric field gradients, 2 runs (24 atoms): 19 s (896 k-points) and 24 s (396 k-points) on 16 vCPUs.", "r²SCAN single point (24 atoms, 396 k-points): 38 s on 16 vCPUs (Intel Xeon).", "Together these used 22 vCPU-minutes."]}}